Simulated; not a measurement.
{"formula": "K6Si2O7", "space_group": "P2_1/c", "property": "band gap", "method": {"name": "HSE06, without phonons or spin–orbit coupling, but for the values that name the coupling", "program": "dft"}, "values": {"band_gap_eV": 5.25, "gap_type": "direct", "valence_top_at": "Γ", "conduction_bottom_at": "Γ", "least_direct_gap_eV": 5.25, "band_gap_with_spin_orbit_eV": 5.25}, "structure": {"cell": {"a": 6.436, "b": 8.87, "c": 10.855, "beta": 124.88}, "sites": [["K", "4e", 0.1028, 0.2179, 0.2224], ["K", "4e", 0.2931, 0.5262, 0.0454], ["K", "4e", 0.4708, 0.149, 0.0857], ["Si", "4e", 0.174, 0.636, 0.6263], ["O", "2a", 0, 0, 0], ["O", "4e", 0.0054, 0.2147, 0.4346], ["O", "4e", 0.2391, 0.5818, 0.7878], ["O", "4e", 0.4279, 0.6589, 0.6287]], "relaxed_in": "r²SCAN", "starting_structure": "a measured one from the Crystallography Open Database"}, "ground_state": {"method": "r²SCAN", "program": "dft", "energy_above_hull_meV_per_atom": 0, "band_gap_eV": 4.26, "magnetic_order": "none"}, "notes_on_the_results": {"notes": ["Spin–orbit coupling doesn't change the gap in r²SCAN on this structure, and so is taken not to change HSE06's."], "on_the_method": {"known_error": "In our tests on crystals other than halides to which it gave 4 to 6 eV, HSE06 missed 14 measured band gaps by 0.4 eV on average, nearly always too narrow, and 28 edges of absorption by as much, either way."}}, "run_times": {"this_property": ["HSE06 single point with band energies (30 atoms, 12 k-points, bands at 6 k-points): 36 s on 16 vCPUs (AMD EPYC).", "r²SCAN+SOC single point with band energies (30 atoms, 24 k-points, with a search for the band edges over many further k-points): 48 s on 16 vCPUs (AMD EPYC).", "Together these used 22 vCPU-minutes.", "Of these, the runs added for a study of the band edges with spin–orbit coupling (methods run: r²SCAN+SOC) used 13 vCPU-minutes.", "A calculation may also rest on runs that weren't added for it."]}}